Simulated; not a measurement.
{"formula": "SiC", "space_group": "P3m1", "property": "point defect", "of": {"defect": "V on Si's site", "site": ["Si", "1c", "2/3", "1/3", 0.7]}, "method": {"name": "HSE06 supercell at one k-point, with the atoms held where r²SCAN left them after a search in PBEsol, and corrected for its size", "program": "VASP 6.6.1, with our DFT code for the band gap and the permittivities, and pydefect 0.10.1 for the correction", "known_error": "Twelve levels of V to Ni in five semiconductors, none an oxide or halide, lay 0.2 eV too near the valence band on average and up to 0.75."}, "notes": ["Where V has a partly filled d or f shell, its levels are less sure, since its structures and spins come from semilocal functionals, and a hybrid too can misplace such a shell.", "Only the nearest neighbours are listed, so longer bonds may be left out.", "The remaining notes are on the crystal's structure and ground state.", "The gap in r²SCAN is typically 20 to 30% too narrow, by our tests."], "caution": "Some of these results are doubtful; see the notes after them.", "structure": {"cell": {"a": 3.078, "c": 25.182}, "sites": [["Si", "1a", 0, 0, 0], ["Si", "1a", 0, 0, 0.2001], ["Si", "1a", 0, 0, 0.4001], ["Si", "1a", 0, 0, 0.6002], ["Si", "1b", "1/3", "2/3", 0.1001], ["Si", "1b", "1/3", "2/3", 0.5002], ["Si", "1b", "1/3", "2/3", 0.8001], ["Si", "1c", "2/3", "1/3", 0.3001], ["Si", "1c", "2/3", "1/3", 0.7], ["Si", "1c", "2/3", "1/3", 0.9001], ["C", "1a", 0, 0, 0.075], ["C", "1a", 0, 0, 0.275], ["C", "1a", 0, 0, 0.4751], ["C", "1a", 0, 0, 0.6752], ["C", "1b", "1/3", "2/3", 0.1753], ["C", "1b", "1/3", "2/3", 0.5754], ["C", "1b", "1/3", "2/3", 0.8753], ["C", "1c", "2/3", "1/3", 0.3753], ["C", "1c", "2/3", "1/3", 0.775], ["C", "1c", "2/3", "1/3", 0.9751]], "relaxed_in": "r²SCAN", "starting_structure": "a measured one from the Crystallography Open Database"}, "values": {"host_band_gap_eV": 2.9, "stable_charges": [1, 0, -1], "transition_levels": [{"charges": "+1/0", "above_valence_band_eV": 1.14, "below_conduction_band_eV": 1.76}, {"charges": "0/-1", "above_valence_band_eV": 2.17, "below_conduction_band_eV": 0.73}]}, "measured": ["Measured on SiC (6H, P63mc): defect level above the valence band 1.45 eV (for V, donor, Si site).", "Measured on SiC (6H, P63mc): defect level above the valence band 2.4 eV (for V, acceptor).", "Measured on SiC (6H, P63mc): defect level above the valence band 1.6 eV (for V, donor, D0/D+, photo-ESR).", "Measured on SiC (6H, P63mc): defect level below the conduction band 1635 meV, or 1.635 eV (single crystal, for V, donor, k1 site, photoinduced transient spectroscopy).", "Measured on SiC (6H, P63mc): defect level below the conduction band 0.7 eV (for V, acceptor-like, n-type).", "Measured on SiC (4H, P63mc): defect level below the conduction band 1.6 eV (single crystal, for V, donor, substitutional V, thermal activation energy, temperature-dependent Hall effect).", "Measured on SiC (4H, P63mc): defect level below the conduction band 0.97 eV (for V, acceptor, substitutional isolated vanadium).", "Measured on SiC (4H, P63mc): defect level below the conduction band 0.8 eV (single crystal, for V, acceptor, substitutional on Si site, temperature-dependent resistivity)."], "ground_state": {"method": "r²SCAN", "program": "our DFT code", "energy_above_hull_meV_per_atom": 0, "magnetic_order": "none"}, "notes_on_the_results": {"notes": ["Charges from +1 to −1 were calculated, in a supercell of 180 atoms whose images lie 9.2 Å apart. There, at one mean-value k-point, away from Γ, VASP relaxed 16 defect structures with PBEsol, and then, with r²SCAN, the best at each charge that the defect held. A relaxation stops, often at its first step in the second functional, once it is predicted to gain under 4 meV more in the first or 8 meV in the second, and that gain is counted. One that runs out of steps may have up to 50 meV left. The size correction (after Kumagai and Oba) uses a static permittivity of 9.8 to 10.3 by axis. Of three sites it is on the one that is lowest at a charge of +1, by 0.01 and 0.04 eV in PBEsol. Its other charges were started only there, and on another site its levels may differ. Of the ten sites that Si has, only three were calculated.", "VASP then ran HSE06 on three of the defect's structures and on the perfect cell, with the atoms held. Those are the states that were stable in r²SCAN or might become so, with any other spin that lay lowest in PBEsol but that neither of the two could hold, and the hybrid hasn't tested any other charge. The valence-band top is the perfect cell's highest level, moved by r²SCAN's step from its k-point to the true top, and the gap of 2.9 eV is HSE06's by our DFT code.", "As the Fermi level rises through the gap, the defect's charge goes from +1 to 0, then −1. (+1/0) lies 1.14 eV above the valence-band top and 1.76 eV below the conduction-band bottom. (0/−1) lies 2.17 eV above the valence-band top and 0.73 eV below the conduction-band bottom.", "Counting from the valence-band top, the study from r²SCAN's energies, in the same gap, has (+1/0) at 1.50 eV; (0/−1) at 2.40 eV.", "At a charge of +1, it has 4 C at 1.92 Å, where Si had 4 C at 1.89 Å. At a charge of 0, with one unpaired electron and 86% of the atoms' spin on one V, it has 4 C at 1.97 Å, where Si had 4 C at 1.89 Å. At a charge of −1, with two unpaired electrons and 90% of the atoms' spin on one V, it has 4 C at 2.00 to 2.03 Å, where Si had 4 C at 1.89 Å.", "HSE06 often makes so wide a gap too narrow, by a few tenths of an eV or, in the widest, by over 2 eV, so levels may lie further from one edge or both than is given, and one just inside the true gap may be missed.", "The remaining notes are on the crystal's structure and ground state.", "Another structure of this formula is level with the crystal within the error of its estimate. The estimate rests on a stored DFT result in VASP's r²SCAN, shifted by a fit to the scale of our DFT code's r²SCAN. Only the shift depends on a structure that a learned potential relaxed."]}, "run_times": {"this_property": ["Our DFT code, r²SCAN single point (20 atoms, 64 k-points): 9 s on 4 vCPUs (AMD EPYC 7R13).", "Our DFT code, HSE06 single point (20 atoms, 64 k-points): 28 s on 16 vCPUs (AMD EPYC).", "Our DFT code, r²SCAN single point with band energies (20 atoms, 144 k-points, bands at 4 k-points): 10 s on 4 vCPUs (Intel Xeon 6975P-C).", "Our DFT code, r²SCAN DFPT Γ-point phonons, permittivity and Born charges with their ground state (20 atoms, 64 k-points, further k-points of its own for the field's response): 5 s on one H100 GPU.", "pydefect, finite-size charge corrections, 17 runs: 3 to 5 s each on 4 vCPUs, summing to 65 s.", "Its runs, timed or not, include those on the perfect crystal, and the semilocal search for the defect's structures."]}}